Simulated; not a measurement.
{"formula": "InGa2PaBr8", "space_group": "P2/m", "property": "relaxed structure and formation energy", "method": {"name": "r²SCAN+rVV10", "program": "dft", "known_error": "On compounds of Pa to Cm in our tests, with or without rVV10, it missed over 50 measured formation enthalpies by 0.07 to 0.08 eV per atom and 147 volumes by 2.2% on average. Its competing phases and elements may have used any of our builds. Put on one zero, their energies agreed within 0.13 meV per atom in nine of ten, but about one magnetic run in fifty ended in another state."}, "notes": ["The values with spin–orbit coupling rest on a further run, with no atom moved. All the others leave it out. With Pa to Cm we haven't tested the coupling's effect on the formation energy against measurement, and it can differ much between functionals and between programs.", "The hull is built from a list of measured and predicted phases of these elements, in the same method. Most of those were relaxed by a learned potential and then loosely by DFT, which in a few left the potential's cell as it was.", "In our tests the cohesive energies of Th to Cm missed by up to 1 eV per atom.", "A label such as Br1 counts that element's sites, in the structure's order.", "Our list of phases has no other structure of this formula, so none was compared.", "Few compounds of Pa have been made, so a missing competing phase is likelier than usual.", "Protactinium has no stable isotope, so this crystal is radioactive.", "Where empty 5f levels set the gap, that in r²SCAN+rVV10 can be far narrower than a hybrid functional's, and we haven't tested it against measurement.", "With spin–orbit coupling a gap in r²SCAN+rVV10 is usually too narrow, so it needn't be nearer the real one than the gap without."], "structure": {"cell": {"a": 6.634, "b": 9.108, "c": 7.244, "beta": 89.91}, "sites": [["In", "1a", 0, 0, 0], ["Ga", "2l", 0.5, 0.2209, 0.5], ["Pa", "1b", 0, 0.5, 0], ["Br", "2m", 0.2654, 0, 0.3564], ["Br", "2n", 0.2126, 0.5, 0.3161], ["Br", "4o", 0.2456, 0.2843, 0.8656]], "relaxed_in": "r²SCAN+rVV10", "before_relaxation": {"source": "a calculated one from the Alexandria database", "space_group": "P2/m", "cell": {"a": 7.029, "b": 9.386, "c": 7.482, "beta": 90.65}, "sites": [["In", "1a", 0, 0, 0], ["Ga", "2l", 0.5, 0.2158, 0.5], ["Pa", "1b", 0, 0.5, 0], ["Br", "2m", 0.2822, 0, 0.3449], ["Br", "2n", 0.2161, 0.5, 0.3009], ["Br", "4o", 0.2256, 0.2902, 0.86]]}}, "values": {"formation_energy_eV_per_atom": -1.042, "energy_above_hull_meV_per_atom": 112, "cohesive_energy_eV_per_atom": 3.33, "band_gap_eV": 0.82, "gap_is_direct": true, "least_direct_gap_eV": 0.82, "density_g_per_cm3": 4.27, "volume_Å3_per_atom": 36.48, "magnetic_order": "none", "formation_energy_with_spin_orbit_eV_per_atom": -1.046, "band_gap_with_spin_orbit_eV": 0.65, "least_direct_gap_with_spin_orbit_eV": 0.67, "dimensions_of_bonding": 2, "is_polar": false, "nearest_neighbours_Å": {"Pa–Br": 2.69, "Ga–Br": 2.75, "In–Br": 3.13}, "neighbours": {"In": "6 Br (2 at 3.13 and 4 at 3.21 Å) [InBr₆ octahedron, angles 72 to 108°]", "Ga": "4 Br (2 at 2.75 and 2 at 3.19 Å, the nearest two 86° apart) [GaBr₄, with angles of 86, 97, 98 and 159°; 2 more Br at 3.45 Å]", "Pa": "6 Br (2 at 2.69 and 4 at 2.73 Å) [PaBr₆ octahedron]", "Br1": "2 Ga at 2.75 Å (94° apart) and 1 In at 3.13 Å", "Br2": "1 Pa at 2.69 Å", "Br3": "1 Pa at 2.73 Å, 1 Ga at 3.19 Å and 1 In at 3.21 Å"}, "lowest_mixture_of_other_formulas": [{"formula": "InGaBr3", "space_group": "P2_1/c", "share_of_atoms": 0.417, "formation_energy_eV_per_atom": -0.829, "structure_is_from": "OQMD"}, {"formula": "PaBr4", "space_group": "I4_1/a", "share_of_atoms": 0.417, "formation_energy_eV_per_atom": -1.688, "structure_is_by_analogy": true}, {"formula": "GaBr2", "space_group": "C2/m", "share_of_atoms": 0.125, "formation_energy_eV_per_atom": -0.838, "structure_is_from": "Alexandria"}, {"formula": "Ga", "share_of_atoms": 0.042}], "energy_above_that_mixture_meV_per_atom": 112}, "notes_on_the_results": {"notes": ["DFT reaches this structure both by itself and after a learned potential has taken the relaxation's first steps. No distortion of lower symmetry was looked for, except any that an order of spins or orbitals brings, so the crystal may be unstable against one.", "Through its 6 Br, In shares edges with 2 Pa, and corners with 8 Ga. Through its 4 Br, Ga shares an edge with 1 Ga, and corners with 4 In and 2 Pa. Through its 6 Br, Pa shares edges with 2 In, and corners with 4 Ga.", "The strongest bonds, judged by their lengths, form layers, and the shortest contact between those is Ga–Br at 3.19 Å.", "The formation energy is relative to fcc In, α-Ga, tetragonal Pa and solid Br₂.", "The PaBr₄ in the mixture lies 4 meV per atom below a measured form, which is in space group I4_1/amd (COD 1527192).", "No moments survive from a start with parallel spins.", "The band gap is direct, at the zone-boundary point k = (0.5, 0, 0). The conduction bands are as low at the zone-boundary point k = (0.5, 0, 0.5), to within 0.01 eV. Here k is in the reciprocal axes of the conventional cell."]}, "run_times": {"relaxation_and_ground_state": ["The learned potential PET-MAD, first guess at the structure, which DFT may not use (12 atoms): 9 s on 4 vCPUs (AMD EPYC).", "r²SCAN+rVV10 single point, 3 runs (12 atoms): from 15 s (36 k-points) to 38 s (24 k-points, spin-polarised) on 4 vCPUs (Intel Xeon), summing to 70 s.", "r²SCAN+rVV10 single point, 2 runs (12 atoms, 96 k-points): 11 to 12 s each on 16 vCPUs (Intel Xeon).", "r²SCAN+rVV10 relaxation, 5 runs (12 atoms): from 13 s (16 k-points, 6 steps) to 61 s (48 k-points, 13 steps) on 16 vCPUs (Intel Xeon), summing to 2.0 min.", "r²SCAN+rVV10 single point with band energies, 2 runs (12 atoms, 60 k-points): 14 s (bands at 34 k-points) and 31 s (bands at 109 k-points) on 16 vCPUs (Intel Xeon).", "r²SCAN+rVV10+SOC single point with band energies, 2 runs (12 atoms, 36 k-points): 25 s (bands at 13 k-points) and 29 s (with a search for the band edges over many further k-points) on 16 vCPUs (Intel Xeon).", "Together these used 70 vCPU-minutes."]}}